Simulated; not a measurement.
{"formula": "Ti2NbZn6", "space_group": "P6/mmm", "property": "Bader charges", "method": {"name": "r²SCAN, with Bader's analysis of the density", "program": "our DFT code", "known_error": "In our tests on over 100 crystals, our DFT code's and VASP's mean charges of an element differed by 0.01 e in the median, and by about 0.3 e at most, in perchlorates, where our DFT code's match a calculation with all the electrons."}, "notes": ["A Bader charge is not an oxidation state: in a salt it's usually smaller, and in an alloy it also counts how the atoms share the space.", "Our own script averages the atoms' charges, and gives any maximum of the density on a bond between two like atoms of a non-metal or metalloid to those atoms.", "Electrons between the atoms, as in an electride, count as an atom's unless the density has a maximum there."], "caution": "The crystal's structure or ground state is in some doubt; see the notes after the results.", "values": {"mean_charges_e": {"Ti": 1.2, "Nb": 0.85, "Zn": -0.54}, "mean_basin_volumes_Å3": {"Ti": 11.9, "Nb": 15.9, "Zn": 16.0}}, "structure": {"cell": {"a": 7.307, "c": 2.93}, "sites": [["Ti", "2c", "1/3", "2/3", 0], ["Nb", "1a", 0, 0, 0], ["Zn", "6k", 0.3341, 0, 0.5]], "relaxed_in": "r²SCAN", "starting_structure": "a calculated one from the Alexandria database"}, "ground_state": {"method": "r²SCAN", "program": "our DFT code", "energy_above_hull_meV_per_atom": 86, "magnetic_order": "antiferromagnetic", "kind_of_order_is_decided_in_this_method": false}, "notes_on_the_results": {"notes": ["The remaining notes are on the crystal's structure and ground state.", "The magnetic order is undecided, since the lowest states are too close to rank with confidence. DFT often gives a metal weak moments that the real one lacks, so this one's may not be real."]}, "run_times": {"this_property": ["Our DFT code, r²SCAN single point with Bader charges (18 atoms, 408 k-points, spin-polarised): 1.9 min on 16 vCPUs (AMD EPYC)."]}}